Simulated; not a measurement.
{"formula": "Cs2RbHfOF5", "space_group": "I4mm", "property": "effective masses", "method": {"name": "r²SCAN without spin–orbit coupling or phonons, as the bare bands' conductivity masses, averaged over each edge's carriers at 300 K", "program": "The DFT code and BoltzTraP2 26.3.1", "known_error": "We have no test on bands as narrow as its holes', whose masses depend strongly on the functional, and whose real carriers often hop as small polarons, while in our tests the electrons' masses of 12 semiconductors were 8% off HSE06's."}, "notes": ["A carrier's mass is the harmonic mean over directions.", "The distance to the next band is the least at one k-point, among the states within 0.1 eV of the edge.", "The remaining notes are on the crystal's structure and ground state.", "The gap of a halide in r²SCAN is typically 25 to 35% too narrow, by our tests."], "values": {"electron_mass_mₑ": 0.48, "electron_masses_by_direction_mₑ": {"in the ab plane": 0.51, "along c": 0.44}, "electron_density_of_states_mass_mₑ": 0.48, "effective_density_of_conduction_states_at_300_K_per_cm3": 8.3e+18, "conduction_bottom_at": "Γ", "distance_to_the_next_conduction_band_eV": 0.86, "hole_mass_mₑ": 6.1, "hole_masses_by_direction_mₑ": {"in the ab plane": 4.2, "along c": 50}, "hole_density_of_states_mass_mₑ": 20, "effective_density_of_valence_states_at_300_K_per_cm3": 2.3e+21, "valence_top_at": "Γ", "distance_to_the_next_valence_band_eV": 0.0}, "structure": {"cell": {"a": 6.662, "c": 9.543}, "sites": [["Cs", "4b", 0, 0.5, 0], ["Rb", "2a", 0, 0, 0.2423], ["Hf", "2a", 0, 0, 0.7591], ["O", "2a", 0, 0, 0.9551], ["F", "2a", 0, 0, 0.5295], ["F", "8c", 0.2155, 0.2155, 0.7335]], "relaxed_in": "r²SCAN", "starting_structure": "a calculated one from the Alexandria database"}, "ground_state": {"method": "r²SCAN", "program": "dft", "energy_above_hull_meV_per_atom": 16, "magnetic_order": "none"}, "notes_on_the_results": {"notes": ["Two bands meet at the valence top, to within 5 meV."]}, "run_times": {"this_property": ["r²SCAN single point with band energies, 3 runs (10 atoms, 75 k-points): from 14 s (bands at 1 k-point) to 19 s (bands at 20 k-points) on 4 vCPUs (Intel Xeon), summing to 50 s.", "r²SCAN single point with band energies, 4 runs (10 atoms, 75 k-points): from 13 s to 39 s (both of those: bands at 320 k-points) on 16 vCPUs (Intel Xeon), summing to 98 s.", "BoltzTraP2, band interpolation and Boltzmann transport (10 atoms, 4 bands, 456 irreducible k-points): 17 s on 4 vCPUs (AMD EPYC).", "Together these used 31 vCPU-minutes."]}}